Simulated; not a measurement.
{"formula": "Y2Sc3Cu2", "space_group": "C2/m", "property": "magnetic ground state among collinear orders", "method": {"name": "r²SCAN", "program": "dft", "known_error": "On metals with no moment on V to Ni or in an f shell in our tests, it told rightly whether a magnet has a net moment or is an antiferromagnet in 4 of 7, gave moments to 7 of 18 that have no magnetic order, and made weak magnets' moments several times too large. Its competing phases and elements may have used any of our builds. Put on one zero, their energies agreed within 0.13 meV per atom in nine of ten, but about one magnetic run in fifty ended in another state."}, "notes": ["The moments are spins alone, and a site's is that within a sphere whose radius is about 0.4 of its atom's shortest bond.", "A label such as Sc2 counts that element's sites, in the structure's order.", "r²SCAN can give a metal moments that are too large, or that the real one lacks, and can choose the wrong order."], "caution": "Some of these results are doubtful; see the notes after them.", "structure": {"cell": {"a": 11.896, "b": 3.483, "c": 8.698, "beta": 116.96}, "sites": [["Y", "4i", 0.3479, 0, 0.1969], ["Sc", "2a", 0, 0, 0], ["Sc", "4i", 0.1162, 0, 0.4409], ["Cu", "4i", 0.3376, 0, 0.7672]], "relaxed_in": "r²SCAN", "starting_structure": "a calculated one from the Alexandria database"}, "values": {"magnetic_order": "antiferromagnetic", "kind_of_order_is_decided_in_this_method": false, "net_moment_μB_per_formula_unit": 0.0, "site_moments_μB": {"Y": [0.12, -0.12], "Sc2": [0.22, -0.22]}, "list_of_orders": [{"order": "parallel spins", "energy_meV_per_magnetic_atom": 0}, {"order": "the ground state's order (spins opposed in all of the Sc2–Sc2 pairs at 3.33 Å, none at 3.38 Å and all of the Y–Y pairs at 3.66 Å)", "energy_meV_per_magnetic_atom": 1.9}, {"order": "spins opposed in all of the Sc2–Sc2 pairs at 3.33 Å, all at 3.38 Å and all of the Y–Y pairs at 3.66 Å", "energy_meV_per_magnetic_atom": 4.7}]}, "ground_state": {"method": "r²SCAN", "program": "dft", "energy_above_hull_meV_per_atom": 53}, "notes_on_the_results": {"notes": ["By their coarse meshes of k-points, the list's energies can be several meV off.", "The magnetic order is undecided, since the lowest states are too close to rank with confidence. One of them has a net moment of 2.0 μB per formula unit, and the values are for another. Spins are opposed in 2/3 of the Sc2–Sc2 pairs at 3.36 Å and in none of the Sc2–Y pairs at 3.40 Å. The spins form (100) layers 2.5 to 2.8 Å apart, two up and two down.", "This is the lowest state found from 31 collinear starts. The list's distances and energies, per magnetic atom, are from rougher runs with fewer k-points, on the structure relaxed from parallel spins. With the two compared states relaxed and with the full k-points, this state lies 1.9 meV per magnetic atom below parallel spins. The list leaves out further states, from +6.5 up. The atoms that count as magnetic here are all of the Y and 2/3 of the Sc."]}}